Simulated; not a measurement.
{"series": "On fluorinated monoclinic ZrO₂(-111), with 18.0 F per nm², AlCl(CH₃)₂ hands one CH₃ after another to one Zr atom", "what_changes": "the number that the atom has already", "about": "These values are gathered from the members' own records, and the series may have further members that aren't given here. A pair of members is compared in the methods that have both. The methods disagree on it if two put it in opposite orders, each by more than any stated margin, and it's otherwise too close to tell if one is within that margin. Signs are counted likewise. A percentage is null where the mean size is within the margin. Agreement between methods doesn't show that they're right.", "quantities": [{"quantity": "the largest rise on the whole way from the reactants to the products, any desorption included, in eV", "methods_and_checks": ["A model of a step in thermal atomic layer etching. Materials and reagents are varied systematically, so this pair needn't be a known or workable etch. A star marks what is bound to the surface. Each gas is the one written molecule, though some would condense or form dimers, as those of Al and Ga do strongly. Plane-wave PAW DFT on slabs in the DFT code, with no zero-point terms. A learned potential proposed the structures, r²SCAN+rVV10 converged them, and any other method is a single point on those. This sort missed our check against the temperatures at which chlorosilanes begin to exchange Cl for F on fluoride powders, which tests only an order. Over 14 cases, the path's highest point over the free reagent in r²SCAN+rVV10 put 16 of 22 like pairs (73%) in the measured order, where the mark was 75% and chance gives 50%. No other reagent or sort of surface was tested. Si(CH₃)₄, which doesn't react, lay above SiCl₄ on 5 of the 5 fluorides that have both values, where the mark was 5 of 6. No single step's measured barrier was found. RPBE has no dispersion term, so can put a state that dispersion binds, as it does a large adsorbed molecule, far too high. The methods' agreement is therefore also counted without it. A search with twice the effort and another seed led DFT to a highest saddle or a product over 0.1 eV lower in 8 of 28 repeated cases (by up to 1.19 eV), and to another sort of outcome in 3. On bare oxides alone, it found a lower one in 4 of 7. "], "members": [{"member": "0", "note": "F* + AlCl(CH₃)₂ → CH₃* + AlFCl(CH₃). Al goes to a bridging F that isn't bonded to that Zr atom. The Al–F bond is already made at the path's start, and its forming may have a barrier. The path starts after a move of one of the surface's F, whose barrier is unknown. In r²SCAN+rVV10 this path's own products lie 0.7 eV above the saddle. No path was converged up to one of its minima, so a higher saddle may lie there. It's on the prepared surface, which can rebuild to a lower form. Its own record lists a doubt. It counts from the gas bound at another site.", "r²SCAN+rVV10": 1.83, "HSE06-D3(BJ)": 1.87, "rev-vdW-DF2": 1.55, "RPBE": 0.93, "ωB97M-V": 1.85}, {"member": "1", "note": "F* + AlCl(CH₃)₂ → CH₃* + AlFCl(CH₃). Al goes to a bridging F of the same Zr atom. No path was found."}, {"member": "2", "note": "F* + AlCl(CH₃)₂ → CH₃* + AlFCl(CH₃). Al goes to a bridging F that isn't bonded to that Zr atom. The path also pulls the metal atom from its site. The Al–F bond is already made at the path's start, and its forming may have a barrier. In r²SCAN+rVV10 this path's own products lie 1.2 eV above the saddle. No path was converged up to one of its minima, so a higher saddle may lie there. It runs up to this path's own products, which may lie far above their lowest form. The forms with several ligands are from one search alone. Its own record lists a doubt. It counts from the gas bound at another site.", "r²SCAN+rVV10": 2.74, "HSE06-D3(BJ)": 2.66, "rev-vdW-DF2": 2.11, "RPBE": 0.71, "ωB97M-V": 2.83}], "agreement": {"margin": 0.03, "all methods but RPBE": {"on_each_member's_sign": {"agree": 2, "disagree": 0}, "on_each_pair's_order": {"agree": 1, "disagree": 0}}, "all methods": {"on_each_member's_sign": {"agree": 2, "disagree": 0}, "on_each_pair's_order": {"agree": 0, "disagree": 1}}, "HSE06-D3(BJ) against r²SCAN+rVV10": {"on_each_member's_sign": {"agree": 2, "disagree": 0}, "on_each_pair's_order": {"agree": 1, "disagree": 0}, "mean_difference": -0.02, "mean_absolute_difference_as_percent_of_the_mean_size": 2.6, "mean_absolute_difference_in_changes_between_members_as_percent_of_their_mean_size": 13.2}, "rev-vdW-DF2 against r²SCAN+rVV10": {"on_each_member's_sign": {"agree": 2, "disagree": 0}, "on_each_pair's_order": {"agree": 1, "disagree": 0}, "mean_difference": -0.455, "mean_absolute_difference_as_percent_of_the_mean_size": 19.9, "mean_absolute_difference_in_changes_between_members_as_percent_of_their_mean_size": 38.5}, "ωB97M-V against r²SCAN+rVV10": {"on_each_member's_sign": {"agree": 2, "disagree": 0}, "on_each_pair's_order": {"agree": 1, "disagree": 0}, "mean_difference": 0.055, "mean_absolute_difference_as_percent_of_the_mean_size": 2.4, "mean_absolute_difference_in_changes_between_members_as_percent_of_their_mean_size": 7.7}, "RPBE against r²SCAN+rVV10": {"on_each_member's_sign": {"agree": 2, "disagree": 0}, "on_each_pair's_order": {"agree": 0, "disagree": 1}, "mean_difference": -1.47, "mean_absolute_difference_as_percent_of_the_mean_size": 64.1, "mean_absolute_difference_in_changes_between_members_as_percent_of_their_mean_size": 124.2}}}, {"quantity": "the adsorption energy, in eV", "methods_and_checks": ["A model of a step in thermal atomic layer etching. Materials and reagents are varied systematically, so this pair needn't be a known or workable etch. A star marks what is bound to the surface. Each gas is the one written molecule, though some would condense or form dimers, as those of Al and Ga do strongly. Plane-wave PAW DFT on slabs in the DFT code, with no zero-point terms. A learned potential proposed the structures, r²SCAN+rVV10 converged them, and any other method is a single point on those. This sort missed our check against the temperatures at which chlorosilanes begin to exchange Cl for F on fluoride powders, which tests only an order. Over 14 cases, the path's highest point over the free reagent in r²SCAN+rVV10 put 16 of 22 like pairs (73%) in the measured order, where the mark was 75% and chance gives 50%. No other reagent or sort of surface was tested. Si(CH₃)₄, which doesn't react, lay above SiCl₄ on 5 of the 5 fluorides that have both values, where the mark was 5 of 6. No single step's measured barrier was found. RPBE has no dispersion term, so can put a state that dispersion binds, as it does a large adsorbed molecule, far too high. The methods' agreement is therefore also counted without it. A search with twice the effort and another seed led DFT to a highest saddle or a product over 0.1 eV lower in 8 of 28 repeated cases (by up to 1.19 eV), and to another sort of outcome in 3. On bare oxides alone, it found a lower one in 4 of 7. "], "members": [{"member": "0", "note": "F* + AlCl(CH₃)₂ → CH₃* + AlFCl(CH₃). The gas is bound as an adduct, by its Al to the surface's F. It's on the prepared surface, which can rebuild to a lower form. Its own record lists a doubt.", "r²SCAN+rVV10": -1.45, "HSE06-D3(BJ)": -1.6, "rev-vdW-DF2": -1.19, "RPBE": -0.04, "ωB97M-V": -1.49}, {"member": "1", "note": "F* + AlCl(CH₃)₂ → CH₃* + AlFCl(CH₃). The gas is bound as an adduct, by its Al to the surface's F. Its own record lists a doubt.", "r²SCAN+rVV10": -1.49, "HSE06-D3(BJ)": -1.69, "rev-vdW-DF2": -1.25, "RPBE": -0.09, "ωB97M-V": -1.54}, {"member": "2", "note": "F* + AlCl(CH₃)₂ → CH₃* + AlFCl(CH₃). The gas is bound as an adduct, by its Al to the surface's F. The forms with several ligands are from one search alone. Its own record lists a doubt.", "r²SCAN+rVV10": -1.42, "HSE06-D3(BJ)": -1.49, "rev-vdW-DF2": -1.13, "RPBE": 0.03, "ωB97M-V": -1.46}], "agreement": {"margin": 0.03, "all methods but RPBE": {"on_each_member's_sign": {"agree": 3, "disagree": 0}, "on_each_pair's_order": {"agree": 2, "disagree": 0, "too_close_to_tell": 1}}, "all methods": {"on_each_member's_sign": {"agree": 2, "disagree": 0, "too_close_to_tell": 1}, "on_each_pair's_order": {"agree": 2, "disagree": 0, "too_close_to_tell": 1}}, "HSE06-D3(BJ) against r²SCAN+rVV10": {"on_each_member's_sign": {"agree": 3, "disagree": 0}, "on_each_pair's_order": {"agree": 2, "disagree": 0, "too_close_to_tell": 1}, "mean_difference": -0.14, "mean_absolute_difference_as_percent_of_the_mean_size": 9.6, "mean_absolute_difference_in_changes_between_members_as_percent_of_their_mean_size": 185.7}, "rev-vdW-DF2 against r²SCAN+rVV10": {"on_each_member's_sign": {"agree": 3, "disagree": 0}, "on_each_pair's_order": {"agree": 2, "disagree": 0, "too_close_to_tell": 1}, "mean_difference": 0.263, "mean_absolute_difference_as_percent_of_the_mean_size": 18.1, "mean_absolute_difference_in_changes_between_members_as_percent_of_their_mean_size": 71.4}, "ωB97M-V against r²SCAN+rVV10": {"on_each_member's_sign": {"agree": 3, "disagree": 0}, "on_each_pair's_order": {"agree": 2, "disagree": 0, "too_close_to_tell": 1}, "mean_difference": -0.0433, "mean_absolute_difference_as_percent_of_the_mean_size": 3.0, "mean_absolute_difference_in_changes_between_members_as_percent_of_their_mean_size": 14.3}, "RPBE against r²SCAN+rVV10": {"on_each_member's_sign": {"agree": 2, "disagree": 0, "too_close_to_tell": 1}, "on_each_pair's_order": {"agree": 2, "disagree": 0, "too_close_to_tell": 1}, "mean_difference": 1.42, "mean_absolute_difference_as_percent_of_the_mean_size": 97.7, "mean_absolute_difference_in_changes_between_members_as_percent_of_their_mean_size": 71.4}}}, {"quantity": "the reaction energy, in eV", "methods_and_checks": ["A model of a step in thermal atomic layer etching. Materials and reagents are varied systematically, so this pair needn't be a known or workable etch. A star marks what is bound to the surface. Each gas is the one written molecule, though some would condense or form dimers, as those of Al and Ga do strongly. Plane-wave PAW DFT on slabs in the DFT code, with no zero-point terms. A learned potential proposed the structures, r²SCAN+rVV10 converged them, and any other method is a single point on those. This sort missed our check against the temperatures at which chlorosilanes begin to exchange Cl for F on fluoride powders, which tests only an order. Over 14 cases, the path's highest point over the free reagent in r²SCAN+rVV10 put 16 of 22 like pairs (73%) in the measured order, where the mark was 75% and chance gives 50%. No other reagent or sort of surface was tested. Si(CH₃)₄, which doesn't react, lay above SiCl₄ on 5 of the 5 fluorides that have both values, where the mark was 5 of 6. No single step's measured barrier was found. RPBE has no dispersion term, so can put a state that dispersion binds, as it does a large adsorbed molecule, far too high. The methods' agreement is therefore also counted without it. A search with twice the effort and another seed led DFT to a highest saddle or a product over 0.1 eV lower in 8 of 28 repeated cases (by up to 1.19 eV), and to another sort of outcome in 3. On bare oxides alone, it found a lower one in 4 of 7. "], "members": [{"member": "0", "note": "F* + AlCl(CH₃)₂ → CH₃* + AlFCl(CH₃). It's on the prepared surface, which can rebuild to a lower form. Its own record lists a doubt.", "r²SCAN+rVV10": 0.37, "HSE06-D3(BJ)": 0.27, "rev-vdW-DF2": 0.36, "RPBE": 0.46, "ωB97M-V": 0.36}, {"member": "1", "note": "F* + AlCl(CH₃)₂ → CH₃* + AlFCl(CH₃). Its own record lists a doubt.", "r²SCAN+rVV10": 0.77, "HSE06-D3(BJ)": 0.6, "rev-vdW-DF2": 0.69, "RPBE": 0.86, "ωB97M-V": 0.77}, {"member": "2", "note": "F* + AlCl(CH₃)₂ → CH₃* + AlFCl(CH₃). The forms with several ligands are from one search alone. It's to the product of this one path. Its own record lists a doubt.", "r²SCAN+rVV10": 1.31, "HSE06-D3(BJ)": 1.17, "rev-vdW-DF2": 0.98, "RPBE": 0.0, "ωB97M-V": 1.37}], "agreement": {"margin": 0.03, "all methods but RPBE": {"on_each_member's_sign": {"agree": 3, "disagree": 0}, "on_each_pair's_order": {"agree": 3, "disagree": 0}}, "all methods": {"on_each_member's_sign": {"agree": 2, "disagree": 0, "too_close_to_tell": 1}, "on_each_pair's_order": {"agree": 1, "disagree": 2}}, "HSE06-D3(BJ) against r²SCAN+rVV10": {"on_each_member's_sign": {"agree": 3, "disagree": 0}, "on_each_pair's_order": {"agree": 3, "disagree": 0}, "mean_difference": -0.137, "mean_absolute_difference_as_percent_of_the_mean_size": 16.7, "mean_absolute_difference_in_changes_between_members_as_percent_of_their_mean_size": 7.4}, "rev-vdW-DF2 against r²SCAN+rVV10": {"on_each_member's_sign": {"agree": 3, "disagree": 0}, "on_each_pair's_order": {"agree": 3, "disagree": 0}, "mean_difference": -0.14, "mean_absolute_difference_as_percent_of_the_mean_size": 17.1, "mean_absolute_difference_in_changes_between_members_as_percent_of_their_mean_size": 34.0}, "ωB97M-V against r²SCAN+rVV10": {"on_each_member's_sign": {"agree": 3, "disagree": 0}, "on_each_pair's_order": {"agree": 3, "disagree": 0}, "mean_difference": 0.0167, "mean_absolute_difference_as_percent_of_the_mean_size": 2.9, "mean_absolute_difference_in_changes_between_members_as_percent_of_their_mean_size": 7.4}, "RPBE against r²SCAN+rVV10": {"on_each_member's_sign": {"agree": 2, "disagree": 0, "too_close_to_tell": 1}, "on_each_pair's_order": {"agree": 1, "disagree": 2}, "mean_difference": -0.377, "mean_absolute_difference_as_percent_of_the_mean_size": 60.8, "mean_absolute_difference_in_changes_between_members_as_percent_of_their_mean_size": 148.9}}}]}